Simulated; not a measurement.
{"property": "core-level binding energies and their shifts (XPS)", "surface": "Ir(111), with a quarter layer of O in fcc hollows (2×2)", "species": "MoF6 (molybdenum hexafluoride), adsorbed whole. Its Mo is bonded to 1 O of the surface; 2 of its F are each bonded to 1 Ir of the surface. Within the slab 2 Ir–O bonds opened.", "series": ["Core levels after adsorption of compounds of Mo on Ir(111), with a quarter layer of O in fcc hollows (2×2), changing the ligands", "Core levels after adsorption of the compounds MF6 on Ir(111), with a quarter layer of O in fcc hollows (2×2), changing the central atom M", "Core levels after adsorption of MoF6 on metals with adsorbed O, changing the metal, with its usual cover of O"], "slab": "The slab was cut from the bulk crystal, with 4 atomic layers. The lowest 2 are held at the bulk's places. Here its cell has 64 Ir, 4 O, Mo and 6 F in all, on 1.02 nm², which makes 0.98 of the added species per nm².", "definition": "A binding energy is the energy that takes one electron out of that atom's core shell, with the other electrons relaxed and the nuclei held, as in the main line of an X-ray photoelectron spectrum (XPS). It counts from the Fermi level. For a shift from a gas, the clean face's work function is added. A shift is this line less the other, so that a positive one is a higher binding energy. Its initial-state part is the change in the depth of the shell's Kohn–Sham level without a hole, and its final-state part is the rest, which is negative where the hole is better screened. Satellites, multiplets and vibrations are left out.", "method": "Plane-wave PAW DFT in VASP 6.6.1, in r²SCAN, RPBE and PBEsol, all on that one structure, with a cutoff of 450 eV, real-space projectors, Gaussian smearing of 0.15 eV, a shifted 3×3 mesh, and the Coulomb kernel cut off across the vacuum. The PAW files are Ir, O, Mo_sv and F. Each energy is the difference of two self-consistent total energies, with and without the hole (ΔSCF). The hole is spherical and has no spin, and the rest of the core is frozen. The runs have no spin. The electron goes to the Fermi level. Our own classical correction, for a charge and its mirror image with the calculated dipole, takes out the repulsion of the hole's periodic images. Charges are Bader's, from critic2, and count the hole's own. They're only a rough guide to a shift, since a hole makes its atom's basin swell, and the border between two atoms of one element moves easily. So a species' gain of Bader electrons overstates what the hole draws from the slab, most of all where its atom is bonded to the surface. A bond here is a distance within about 0.4 Å of the sum of two covalent radii.", "scale": "The calculation gives only differences, so each functional is made to match one measured line of each element, which no shift depends on: Mo 3d5/2 at 227.9 eV from the Fermi level in molybdenum (as given by the X-Ray Data Booklet); F 1s at 694.31 eV in HF gas (as given by Beach, 1985); Ir 4f7/2 at 60.8 eV from the Fermi level in iridium (as given by the X-Ray Data Booklet); O 1s at 539.9 eV in H2O gas (as given by Ozaki et al., 2016).", "known_errors": "Our lab check was on faces of metals, clean and with atoms or small molecules. r²SCAN missed 19 measured shifts of the substrate's own top atoms by 0.07 eV on average, or 20% of their mean size (RPBE by 0.06 eV and PBEsol by 0.06 eV), and by 0.1 at most, and had the right sign in 15 of the 15 of 0.2 eV or more. It missed 34 binding energies by 0.20 eV on average, or 0.05% (RPBE by 0.26 eV and PBEsol by 0.27 eV), and by 0.7 at most. In a change of those from one species or surface to another it missed by 0.29 eV, or 23% of the changes' mean size. That met our own marks. It had no case like this one, with such a species on this sort of substrate, so these values' errors may be larger. A transition metal's own line in a compound is less sure: r²SCAN missed 6 measured shifts of Ti, Cr, Fe and Co between gases by 0.45 eV on average, or 18% (HSE06 by 0.30 eV). The scale of Mo is set in a metallic crystal, and carries over to other materials less well. On such scales r²SCAN's binding energies of gases were off from measurements by -0.1 to +0.1 eV for Sn, -1.2 to -0.3 eV for Ti, -1.1 to -0.3 eV for Cr, +0.3 to +0.4 eV for Fe and +0.2 to +0.9 eV for Co (at most 0.3%), and no other element was tested. A distance between such a line and another element's has that error too, and shifts between like compounds should be surer. On the molecules by which we chose the PAW files, r²SCAN's shifts differed on average from those of all-electron PySCF, whose whole core relaxes, by 0.17 eV for Mo (3%; 4 molecules; 0.04 eV in the final-state part alone), 0.03 eV for F (3%; 8 molecules; 0.01 eV in the final-state part alone) and 0.03 eV for O (2%; 8 molecules; 0.05 eV in the final-state part alone). No all-electron calculation has tested the frozen core of Ir. In tests on Al, Cu or Ru, a line moved by 0.02 eV on average and 0.07 at most with the holes twice as far apart, at the same coverage (6 holes, in PBEsol); by 0.01 eV on average and 0.02 at most with a finer k-mesh (6 holes, in PBEsol); by 0.04 eV on average and 0.14 at most with a cutoff of 600 eV and exact projectors (6 holes, in r²SCAN). At the top of a tall species the holes' distance moved one by 0.11 eV. No thicker slab of a metal was tested. No shift of a surface species from a free molecule was checked against measurements, and such a one also has the error of the face's vacuum level. The lines are for this coverage, and include the field of the species in the other cells. In three PBEsol tests outside metals, a quarter of the coverage moved a line by 0.14 to 0.37 eV, or 14 to 27% of the species' change to the vacuum level. A line also depends on its structure: bonds 0.02 Å shorter moved one molecule's Hf 4f by 0.22 eV.", "doubts_on_the_structure": ["It counts as whole, but has 2 Mo–F bonds stretched by over 18%, and so has gone part of the way to a reaction."], "substrate": {"about": "Its own lines are of a hole in a supercell of 64 atoms of the bulk crystal, at the slab's calculated lattice. The scales' crystals have lattices of their own, so even a pure metal's line can differ a little from the one that sets its scale.", "binding_energy_eV": {"Ir 4f7/2": {"r²SCAN": 60.81, "RPBE": 60.81, "PBEsol": 60.81}}, "clean_face's_work_function_eV": {"r²SCAN": 5.71, "RPBE": 5.47, "PBEsol": 5.73}, "work_function_with_the_species_in_r²SCAN_eV": 7.1}, "lines": [{"line": "Mo 3d5/2", "atom": "Mo1", "which_is": "Mo in MoF6, bonded to 6 F, and to O of the surface", "atoms_like_it_with_itself": 1, "bond_lengths_ang": {"F": [1.84, 1.84, 1.85, 1.86, 2.22, 2.25], "surface O": [1.77]}, "height_over_the_clean_face's_outermost_heavy_atom_ang": 2.2, "binding_energy_eV": {"r²SCAN": 231.76, "RPBE": 231.45, "PBEsol": 231.38}, "shifts": [{"from": "free MoF6's Mo bonded to 6 F", "eV": {"r²SCAN": -6.2, "RPBE": -6.01, "PBEsol": -5.8}, "initial-state_part_in_r²SCAN_eV": -2.42, "final-state_part_in_r²SCAN_eV": -3.78}], "in_r²SCAN": {"bader_charge_without_and_with_the_hole_e": [3.03, 2.64], "species'_gain_of_bader_electrons_with_the_hole": 1.08, "correction_for_the_hole's_images_already_included_eV": 0.0}}, {"line": "F 1s", "atom": "F2", "which_is": "F in MoF6, bonded to Mo, and to Ir of the surface", "atoms_like_it_with_itself": 2, "bond_lengths_ang": {"Mo": [2.22], "surface Ir": [2.03]}, "height_over_the_clean_face's_outermost_heavy_atom_ang": 0.8, "binding_energy_eV": {"r²SCAN": 682.85, "RPBE": 682.86, "PBEsol": 683.01}, "shifts": [{"from": "free MoF6's F bonded to Mo", "eV": {"r²SCAN": -4.58, "RPBE": -4.55, "PBEsol": -4.35}, "initial-state_part_in_r²SCAN_eV": -1.88, "final-state_part_in_r²SCAN_eV": -2.7}], "in_r²SCAN": {"bader_charge_without_and_with_the_hole_e": [-0.63, -0.02], "species'_gain_of_bader_electrons_with_the_hole": 0.5, "correction_for_the_hole's_images_already_included_eV": -0.02}}, {"line": "F 1s", "atom": "F3", "which_is": "F in MoF6, bonded to Mo", "atoms_like_it_with_itself": 4, "bond_lengths_ang": {"Mo": [1.85]}, "height_over_the_clean_face's_outermost_heavy_atom_ang": 2.6, "binding_energy_eV": {"r²SCAN": 682.93, "RPBE": 682.99, "PBEsol": 683.05}, "shifts": [{"from": "free MoF6's F bonded to Mo", "eV": {"r²SCAN": -4.5, "RPBE": -4.43, "PBEsol": -4.31}, "initial-state_part_in_r²SCAN_eV": -2.26, "final-state_part_in_r²SCAN_eV": -2.24}], "in_r²SCAN": {"bader_charge_without_and_with_the_hole_e": [-0.55, 0.04], "species'_gain_of_bader_electrons_with_the_hole": 0.67, "range_of_the_like_atoms'_initial-state_shifts_from_this_one_eV": [-0.02, 0.32], "correction_for_the_hole's_images_already_included_eV": -0.08}}, {"line": "Ir 4f7/2", "atom": "Ir4", "which_is": "surface Ir bonded to 9 Ir, and to F of the species", "atoms_like_it_with_itself": 2, "bond_lengths_ang": {"Ir": "2.66 to 2.75", "species F": [2.01]}, "height_over_the_clean_face's_outermost_heavy_atom_ang": -1.2, "binding_energy_eV": {"r²SCAN": 60.65, "RPBE": 60.66, "PBEsol": 60.67}, "shifts": [{"from": "the substrate's own line", "eV": {"r²SCAN": -0.15, "RPBE": -0.15, "PBEsol": -0.14}, "initial-state_part_in_r²SCAN_eV": -0.17, "final-state_part_in_r²SCAN_eV": 0.02}], "in_r²SCAN": {"bader_charge_without_and_with_the_hole_e": [0.26, 0.08], "range_of_the_like_atoms'_initial-state_shifts_from_this_one_eV": [0.0, 0.23], "correction_for_the_hole's_images_already_included_eV": 0.0}}, {"line": "O 1s", "atom": "O5", "which_is": "surface O bonded to Ir, and to Mo of the species", "atoms_like_it_with_itself": 1, "bond_lengths_ang": {"Ir": [1.99], "species Mo": [1.77]}, "height_over_the_clean_face's_outermost_heavy_atom_ang": 0.8, "binding_energy_eV": {"r²SCAN": 530.28, "RPBE": 530.3, "PBEsol": 530.47}, "in_r²SCAN": {"bader_charge_without_and_with_the_hole_e": [-0.87, -0.61], "correction_for_the_hole's_images_already_included_eV": -0.02}}], "agreement_of_the_functionals": {"shifts_whose_sign_they_agree_on": 4, "shifts_whose_sign_they_disagree_on": 0, "their_mean_span": "0.21 eV, or 5% of the shifts' mean size"}, "clean_face's_top_atoms'_binding_energies_in_r²SCAN_eV": ["O bonded to 3 Ir, 0.0 Å deep: 530.22", "Ir bonded to O and 9 Ir, 1.2 Å deep: 60.71", "Ir bonded to 9 Ir, 1.3 Å deep: 60.08", "Ir bonded to 12 Ir, 3.4 Å deep: 60.88"], "structure": {"about": "In Å, with z along the outward normal. The atoms with lines are numbered, and the rest of the species and the slab's nearest atoms follow.", "cell_ang": [[10.844, 0.0, 0.0], [-5.422, 9.391, 0.0], [0.0, 0.0, 22.0]], "atoms": ["Mo1 0.00 0.00 0.00", "F2 -1.21 -1.23 -1.40", "F3 1.79 0.15 0.45", "Ir4 1.38 -1.22 -3.42", "O5 0.00 1.05 -1.43", "F -0.01 1.32 1.28", "F 1.25 -1.23 -1.41", "F 0.00 -1.67 0.77", "F -1.80 0.15 0.44", "Ir 0.03 1.15 -3.41", "Ir -1.35 -1.24 -3.43", "Ir 0.03 -0.44 -5.58", "Ir 1.38 -2.78 -5.61", "Ir 2.73 -0.45 -5.60", "Ir 2.80 -3.55 -3.38", "Ir 4.11 -1.29 -3.38", "Ir -0.02 -3.59 -3.40", "Ir 2.72 1.17 -3.39", "O 1.40 -4.35 -2.17", "O 4.09 0.32 -2.16", "Ir 1.40 3.45 -3.39", "Ir -2.65 -3.57 -3.39", "Ir -2.72 1.14 -3.47", "Ir -1.33 3.45 -3.45", "Ir -4.02 -1.21 -3.45"]}, "run_times": ["the ground state of a slab in VASP, in PBEsol and then RPBE and then r²SCAN (75 atoms): 3,094 s on 16 vCPUs (AMD EPYC).", "a core hole of a slab in VASP, in PBEsol and then RPBE and then r²SCAN, 5 runs (75 atoms): 2,129 to 4,377 s each on 16 vCPUs (AMD EPYC, Intel Xeon)."]}